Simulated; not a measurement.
{"series": "A molecule breaks one of a surface atom's bonds (the etchant: HCl; the proton's relay: none; the surface: amorphous SiO₂ with 4.1 OH per nm²; the site: 2; the atom's end groups at first: F₂; the kind of bond: one to the solid; the earlier steps' gas: HF)", "what_changes": "the number of earlier steps on that atom", "about": "These values are gathered from the members' own records, and the series may have further members that aren't given here. A pair of members is compared in the methods that have both. The methods disagree on it if two put it in opposite orders, each by more than any stated margin, and it's otherwise too close to tell if one is within that margin. Signs are counted likewise. A percentage is null where the mean size is within the margin. Agreement between methods doesn't show that they're right.", "quantities": [{"quantity": "the barrier from the lowest earlier minimum on the surface to the saddle, in eV", "methods_and_checks": ["Plane-wave PAW DFT on slabs in the DFT code, with no zero-point terms. A learned potential proposed the structures, r²SCAN+rVV10 converged them, and any other method is a single point on those. Where 17 saddles from the same search were set against experiments, mostly for small molecules on silicon and metals, r²SCAN+rVV10's energy from the gas was off by 0.38 eV on average (70% of their mean size), and too low in 16. Against seven measured activation energies of eliminations from silanes, halodisilanes and germanes in the gas, r²SCAN+rVV10 with zero-point terms was off by 0.18 eV on average (8%), and missed our mark on the changes between like reactions (0.28 eV off, or about 100% of their mean size). On those molecules ωB97M-V (7%) and CCSD(T) (5%) met our marks. The highest step of one atom's removal didn't predict the measured activation energies of eight whole etches of Si and SiO₂, and missed our mark. Three of those, all by halogens or their atoms, had a stage for which no path to a stable product was found, and the other five were off by 0.8 eV on average (about 80%). RPBE has no dispersion term, so can put a state that dispersion binds, as it does a large adsorbed molecule, far too high. The methods' agreement is therefore also counted without it. A value “on a cluster” is a hybrid's on the slab, corrected to the named method on a cluster that is cut from it, and so isn't independent of that hybrid's."], "members": [{"member": "0, (*O)₂SiF₂, bond to *O (a back bond)", "note": "Its own record lists a doubt.", "r²SCAN+rVV10": 1.5, "CCSD(T) on a cluster": 1.64, "HSE06-D3(BJ)": 1.5, "rev-vdW-DF2": 1.5, "RPBE": 1.66, "ωB97M-V": 1.53}, {"member": "1, (*O)SiF₃, bond to *O (a back bond)", "note": "Its own record lists a doubt.", "r²SCAN+rVV10": 1.48, "CCSD(T) on a cluster": 1.66, "HSE06-D3(BJ)": 1.55, "rev-vdW-DF2": 1.45, "RPBE": 1.56, "ωB97M-V": 1.54}], "agreement": {"margin": 0.03, "all methods but CCSD(T) on a cluster and RPBE": {"on_each_member's_sign": {"agree": 2, "disagree": 0}, "on_each_pair's_order": {"agree": 0, "disagree": 1}}, "all methods": {"on_each_member's_sign": {"agree": 2, "disagree": 0}, "on_each_pair's_order": {"agree": 0, "disagree": 1}}, "HSE06-D3(BJ) against r²SCAN+rVV10": {"on_each_member's_sign": {"agree": 2, "disagree": 0}, "on_each_pair's_order": {"agree": 0, "disagree": 0, "too_close_to_tell": 1}, "mean_difference": 0.035, "mean_absolute_difference_as_percent_of_the_mean_size": 2.3, "mean_absolute_difference_in_changes_between_members_as_percent_of_their_mean_size": null}, "rev-vdW-DF2 against r²SCAN+rVV10": {"on_each_member's_sign": {"agree": 2, "disagree": 0}, "on_each_pair's_order": {"agree": 0, "disagree": 0, "too_close_to_tell": 1}, "mean_difference": -0.015, "mean_absolute_difference_as_percent_of_the_mean_size": 1.0, "mean_absolute_difference_in_changes_between_members_as_percent_of_their_mean_size": null}, "ωB97M-V against r²SCAN+rVV10": {"on_each_member's_sign": {"agree": 2, "disagree": 0}, "on_each_pair's_order": {"agree": 0, "disagree": 0, "too_close_to_tell": 1}, "mean_difference": 0.045, "mean_absolute_difference_as_percent_of_the_mean_size": 3.0, "mean_absolute_difference_in_changes_between_members_as_percent_of_their_mean_size": null}, "CCSD(T) on a cluster against r²SCAN+rVV10": {"on_each_member's_sign": {"agree": 2, "disagree": 0}, "on_each_pair's_order": {"agree": 0, "disagree": 0, "too_close_to_tell": 1}, "mean_difference": 0.16, "mean_absolute_difference_as_percent_of_the_mean_size": 10.7, "mean_absolute_difference_in_changes_between_members_as_percent_of_their_mean_size": null}, "RPBE against r²SCAN+rVV10": {"on_each_member's_sign": {"agree": 2, "disagree": 0}, "on_each_pair's_order": {"agree": 0, "disagree": 0, "too_close_to_tell": 1}, "mean_difference": 0.12, "mean_absolute_difference_as_percent_of_the_mean_size": 8.1, "mean_absolute_difference_in_changes_between_members_as_percent_of_their_mean_size": null}}}, {"quantity": "the largest rise on the whole way from the reactants to the products, any desorption included, in eV", "methods_and_checks": ["Plane-wave PAW DFT on slabs in the DFT code, with no zero-point terms. A learned potential proposed the structures, r²SCAN+rVV10 converged them, and any other method is a single point on those. Where 17 saddles from the same search were set against experiments, mostly for small molecules on silicon and metals, r²SCAN+rVV10's energy from the gas was off by 0.38 eV on average (70% of their mean size), and too low in 16. Against seven measured activation energies of eliminations from silanes, halodisilanes and germanes in the gas, r²SCAN+rVV10 with zero-point terms was off by 0.18 eV on average (8%), and missed our mark on the changes between like reactions (0.28 eV off, or about 100% of their mean size). On those molecules ωB97M-V (7%) and CCSD(T) (5%) met our marks. The highest step of one atom's removal didn't predict the measured activation energies of eight whole etches of Si and SiO₂, and missed our mark. Three of those, all by halogens or their atoms, had a stage for which no path to a stable product was found, and the other five were off by 0.8 eV on average (about 80%). RPBE has no dispersion term, so can put a state that dispersion binds, as it does a large adsorbed molecule, far too high. The methods' agreement is therefore also counted without it. A value “on a cluster” is a hybrid's on the slab, corrected to the named method on a cluster that is cut from it, and so isn't independent of that hybrid's."], "members": [{"member": "0, (*O)₂SiF₂, bond to *O (a back bond)", "note": "Its own record lists a doubt.", "r²SCAN+rVV10": 1.5, "CCSD(T) on a cluster": 1.64, "HSE06-D3(BJ)": 1.5, "rev-vdW-DF2": 1.5, "RPBE": 1.66, "ωB97M-V": 1.53}, {"member": "1, (*O)SiF₃, bond to *O (a back bond)", "note": "Its own record lists a doubt.", "r²SCAN+rVV10": 1.48, "CCSD(T) on a cluster": 1.66, "HSE06-D3(BJ)": 1.55, "rev-vdW-DF2": 1.45, "RPBE": 1.56, "ωB97M-V": 1.54}], "agreement": {"margin": 0.03, "all methods but CCSD(T) on a cluster and RPBE": {"on_each_member's_sign": {"agree": 2, "disagree": 0}, "on_each_pair's_order": {"agree": 0, "disagree": 1}}, "all methods": {"on_each_member's_sign": {"agree": 2, "disagree": 0}, "on_each_pair's_order": {"agree": 0, "disagree": 1}}, "HSE06-D3(BJ) against r²SCAN+rVV10": {"on_each_member's_sign": {"agree": 2, "disagree": 0}, "on_each_pair's_order": {"agree": 0, "disagree": 0, "too_close_to_tell": 1}, "mean_difference": 0.035, "mean_absolute_difference_as_percent_of_the_mean_size": 2.3, "mean_absolute_difference_in_changes_between_members_as_percent_of_their_mean_size": null}, "rev-vdW-DF2 against r²SCAN+rVV10": {"on_each_member's_sign": {"agree": 2, "disagree": 0}, "on_each_pair's_order": {"agree": 0, "disagree": 0, "too_close_to_tell": 1}, "mean_difference": -0.015, "mean_absolute_difference_as_percent_of_the_mean_size": 1.0, "mean_absolute_difference_in_changes_between_members_as_percent_of_their_mean_size": null}, "ωB97M-V against r²SCAN+rVV10": {"on_each_member's_sign": {"agree": 2, "disagree": 0}, "on_each_pair's_order": {"agree": 0, "disagree": 0, "too_close_to_tell": 1}, "mean_difference": 0.045, "mean_absolute_difference_as_percent_of_the_mean_size": 3.0, "mean_absolute_difference_in_changes_between_members_as_percent_of_their_mean_size": null}, "CCSD(T) on a cluster against r²SCAN+rVV10": {"on_each_member's_sign": {"agree": 2, "disagree": 0}, "on_each_pair's_order": {"agree": 0, "disagree": 0, "too_close_to_tell": 1}, "mean_difference": 0.16, "mean_absolute_difference_as_percent_of_the_mean_size": 10.7, "mean_absolute_difference_in_changes_between_members_as_percent_of_their_mean_size": null}, "RPBE against r²SCAN+rVV10": {"on_each_member's_sign": {"agree": 2, "disagree": 0}, "on_each_pair's_order": {"agree": 0, "disagree": 0, "too_close_to_tell": 1}, "mean_difference": 0.12, "mean_absolute_difference_as_percent_of_the_mean_size": 8.1, "mean_absolute_difference_in_changes_between_members_as_percent_of_their_mean_size": null}}}, {"quantity": "the saddle's energy from the gas, in eV", "methods_and_checks": ["Plane-wave PAW DFT on slabs in the DFT code, with no zero-point terms. A learned potential proposed the structures, r²SCAN+rVV10 converged them, and any other method is a single point on those. Where 17 saddles from the same search were set against experiments, mostly for small molecules on silicon and metals, r²SCAN+rVV10's energy from the gas was off by 0.38 eV on average (70% of their mean size), and too low in 16. Against seven measured activation energies of eliminations from silanes, halodisilanes and germanes in the gas, r²SCAN+rVV10 with zero-point terms was off by 0.18 eV on average (8%), and missed our mark on the changes between like reactions (0.28 eV off, or about 100% of their mean size). On those molecules ωB97M-V (7%) and CCSD(T) (5%) met our marks. The highest step of one atom's removal didn't predict the measured activation energies of eight whole etches of Si and SiO₂, and missed our mark. Three of those, all by halogens or their atoms, had a stage for which no path to a stable product was found, and the other five were off by 0.8 eV on average (about 80%). RPBE has no dispersion term, so can put a state that dispersion binds, as it does a large adsorbed molecule, far too high. The methods' agreement is therefore also counted without it. A value “on a cluster” is a hybrid's on the slab, corrected to the named method on a cluster that is cut from it, and so isn't independent of that hybrid's."], "members": [{"member": "0, (*O)₂SiF₂, bond to *O (a back bond)", "note": "Its own record lists a doubt.", "r²SCAN+rVV10": 0.97, "CCSD(T) on a cluster": 1.22, "HSE06-D3(BJ)": 0.99, "rev-vdW-DF2": 1.01, "RPBE": 1.52, "ωB97M-V": 1.09}, {"member": "1, (*O)SiF₃, bond to *O (a back bond)", "note": "Its own record lists a doubt.", "r²SCAN+rVV10": 0.93, "CCSD(T) on a cluster": 1.23, "HSE06-D3(BJ)": 1.01, "rev-vdW-DF2": 0.95, "RPBE": 1.41, "ωB97M-V": 1.09}], "agreement": {"margin": 0.03, "all methods but CCSD(T) on a cluster and RPBE": {"on_each_member's_sign": {"agree": 2, "disagree": 0}, "on_each_pair's_order": {"agree": 0, "disagree": 0, "too_close_to_tell": 1}}, "all methods": {"on_each_member's_sign": {"agree": 2, "disagree": 0}, "on_each_pair's_order": {"agree": 0, "disagree": 0, "too_close_to_tell": 1}}, "HSE06-D3(BJ) against r²SCAN+rVV10": {"on_each_member's_sign": {"agree": 2, "disagree": 0}, "on_each_pair's_order": {"agree": 0, "disagree": 0, "too_close_to_tell": 1}, "mean_difference": 0.05, "mean_absolute_difference_as_percent_of_the_mean_size": 5.3, "mean_absolute_difference_in_changes_between_members_as_percent_of_their_mean_size": 150.0}, "rev-vdW-DF2 against r²SCAN+rVV10": {"on_each_member's_sign": {"agree": 2, "disagree": 0}, "on_each_pair's_order": {"agree": 1, "disagree": 0}, "mean_difference": 0.03, "mean_absolute_difference_as_percent_of_the_mean_size": 3.2, "mean_absolute_difference_in_changes_between_members_as_percent_of_their_mean_size": 50.0}, "ωB97M-V against r²SCAN+rVV10": {"on_each_member's_sign": {"agree": 2, "disagree": 0}, "on_each_pair's_order": {"agree": 0, "disagree": 0, "too_close_to_tell": 1}, "mean_difference": 0.14, "mean_absolute_difference_as_percent_of_the_mean_size": 14.7, "mean_absolute_difference_in_changes_between_members_as_percent_of_their_mean_size": 100.0}, "CCSD(T) on a cluster against r²SCAN+rVV10": {"on_each_member's_sign": {"agree": 2, "disagree": 0}, "on_each_pair's_order": {"agree": 0, "disagree": 0, "too_close_to_tell": 1}, "mean_difference": 0.275, "mean_absolute_difference_as_percent_of_the_mean_size": 28.9, "mean_absolute_difference_in_changes_between_members_as_percent_of_their_mean_size": 125.0}, "RPBE against r²SCAN+rVV10": {"on_each_member's_sign": {"agree": 2, "disagree": 0}, "on_each_pair's_order": {"agree": 1, "disagree": 0}, "mean_difference": 0.515, "mean_absolute_difference_as_percent_of_the_mean_size": 54.2, "mean_absolute_difference_in_changes_between_members_as_percent_of_their_mean_size": 175.0}}}, {"quantity": "the adsorption energy, in eV", "methods_and_checks": ["Plane-wave PAW DFT on slabs in the DFT code, with no zero-point terms. A learned potential proposed the structures, r²SCAN+rVV10 converged them, and any other method is a single point on those. Where 17 saddles from the same search were set against experiments, mostly for small molecules on silicon and metals, r²SCAN+rVV10's energy from the gas was off by 0.38 eV on average (70% of their mean size), and too low in 16. Against seven measured activation energies of eliminations from silanes, halodisilanes and germanes in the gas, r²SCAN+rVV10 with zero-point terms was off by 0.18 eV on average (8%), and missed our mark on the changes between like reactions (0.28 eV off, or about 100% of their mean size). On those molecules ωB97M-V (7%) and CCSD(T) (5%) met our marks. The highest step of one atom's removal didn't predict the measured activation energies of eight whole etches of Si and SiO₂, and missed our mark. Three of those, all by halogens or their atoms, had a stage for which no path to a stable product was found, and the other five were off by 0.8 eV on average (about 80%). RPBE has no dispersion term, so can put a state that dispersion binds, as it does a large adsorbed molecule, far too high. The methods' agreement is therefore also counted without it. A value “on a cluster” is a hybrid's on the slab, corrected to the named method on a cluster that is cut from it, and so isn't independent of that hybrid's."], "members": [{"member": "0, (*O)₂SiF₂, bond to *O (a back bond)", "note": "Its own record lists a doubt.", "r²SCAN+rVV10": -0.53, "CCSD(T) on a cluster": -0.43, "HSE06-D3(BJ)": -0.51, "rev-vdW-DF2": -0.49, "RPBE": -0.14, "ωB97M-V": -0.44}, {"member": "1, (*O)SiF₃, bond to *O (a back bond)", "note": "Its own record lists a doubt.", "r²SCAN+rVV10": -0.55, "CCSD(T) on a cluster": -0.44, "HSE06-D3(BJ)": -0.54, "rev-vdW-DF2": -0.5, "RPBE": -0.16, "ωB97M-V": -0.45}], "agreement": {"margin": 0.03, "all methods but CCSD(T) on a cluster and RPBE": {"on_each_member's_sign": {"agree": 2, "disagree": 0}, "on_each_pair's_order": {"agree": 0, "disagree": 0, "too_close_to_tell": 1}}, "all methods": {"on_each_member's_sign": {"agree": 2, "disagree": 0}, "on_each_pair's_order": {"agree": 0, "disagree": 0, "too_close_to_tell": 1}}, "HSE06-D3(BJ) against r²SCAN+rVV10": {"on_each_member's_sign": {"agree": 2, "disagree": 0}, "on_each_pair's_order": {"agree": 0, "disagree": 0, "too_close_to_tell": 1}, "mean_difference": 0.015, "mean_absolute_difference_as_percent_of_the_mean_size": 2.8, "mean_absolute_difference_in_changes_between_members_as_percent_of_their_mean_size": null}, "rev-vdW-DF2 against r²SCAN+rVV10": {"on_each_member's_sign": {"agree": 2, "disagree": 0}, "on_each_pair's_order": {"agree": 0, "disagree": 0, "too_close_to_tell": 1}, "mean_difference": 0.045, "mean_absolute_difference_as_percent_of_the_mean_size": 8.3, "mean_absolute_difference_in_changes_between_members_as_percent_of_their_mean_size": null}, "ωB97M-V against r²SCAN+rVV10": {"on_each_member's_sign": {"agree": 2, "disagree": 0}, "on_each_pair's_order": {"agree": 0, "disagree": 0, "too_close_to_tell": 1}, "mean_difference": 0.095, "mean_absolute_difference_as_percent_of_the_mean_size": 17.6, "mean_absolute_difference_in_changes_between_members_as_percent_of_their_mean_size": null}, "CCSD(T) on a cluster against r²SCAN+rVV10": {"on_each_member's_sign": {"agree": 2, "disagree": 0}, "on_each_pair's_order": {"agree": 0, "disagree": 0, "too_close_to_tell": 1}, "mean_difference": 0.105, "mean_absolute_difference_as_percent_of_the_mean_size": 19.4, "mean_absolute_difference_in_changes_between_members_as_percent_of_their_mean_size": null}, "RPBE against r²SCAN+rVV10": {"on_each_member's_sign": {"agree": 2, "disagree": 0}, "on_each_pair's_order": {"agree": 0, "disagree": 0, "too_close_to_tell": 1}, "mean_difference": 0.39, "mean_absolute_difference_as_percent_of_the_mean_size": 72.2, "mean_absolute_difference_in_changes_between_members_as_percent_of_their_mean_size": null}}}, {"quantity": "the reaction energy, in eV", "methods_and_checks": ["Plane-wave PAW DFT on slabs in the DFT code, with no zero-point terms. A learned potential proposed the structures, r²SCAN+rVV10 converged them, and any other method is a single point on those. Where 17 saddles from the same search were set against experiments, mostly for small molecules on silicon and metals, r²SCAN+rVV10's energy from the gas was off by 0.38 eV on average (70% of their mean size), and too low in 16. Against seven measured activation energies of eliminations from silanes, halodisilanes and germanes in the gas, r²SCAN+rVV10 with zero-point terms was off by 0.18 eV on average (8%), and missed our mark on the changes between like reactions (0.28 eV off, or about 100% of their mean size). On those molecules ωB97M-V (7%) and CCSD(T) (5%) met our marks. The highest step of one atom's removal didn't predict the measured activation energies of eight whole etches of Si and SiO₂, and missed our mark. Three of those, all by halogens or their atoms, had a stage for which no path to a stable product was found, and the other five were off by 0.8 eV on average (about 80%). RPBE has no dispersion term, so can put a state that dispersion binds, as it does a large adsorbed molecule, far too high. The methods' agreement is therefore also counted without it. A value “on a cluster” is a hybrid's on the slab, corrected to the named method on a cluster that is cut from it, and so isn't independent of that hybrid's."], "members": [{"member": "0, (*O)₂SiF₂, bond to *O (a back bond)", "note": "Its own record lists a doubt. It's to the lowest product found, which is at another bond or site than the path. The path's own is +0.26 eV in r²SCAN+rVV10.", "r²SCAN+rVV10": 0.02, "CCSD(T) on a cluster": 0.13, "HSE06-D3(BJ)": -0.04, "rev-vdW-DF2": -0.04, "RPBE": -0.09, "ωB97M-V": 0.04}, {"member": "1, (*O)SiF₃, bond to *O (a back bond)", "note": "Its own record lists a doubt. It's to the lowest product found. The path's own is +0.45 eV in r²SCAN+rVV10.", "r²SCAN+rVV10": 0.4, "CCSD(T) on a cluster": 0.49, "HSE06-D3(BJ)": 0.37, "rev-vdW-DF2": 0.29, "RPBE": -0.08, "ωB97M-V": 0.42}], "agreement": {"margin": 0.03, "all methods but CCSD(T) on a cluster and RPBE": {"on_each_member's_sign": {"agree": 1, "disagree": 1}, "on_each_pair's_order": {"agree": 1, "disagree": 0}}, "all methods": {"on_each_member's_sign": {"agree": 0, "disagree": 2}, "on_each_pair's_order": {"agree": 0, "disagree": 0, "too_close_to_tell": 1}}, "HSE06-D3(BJ) against r²SCAN+rVV10": {"on_each_member's_sign": {"agree": 1, "disagree": 0, "too_close_to_tell": 1}, "on_each_pair's_order": {"agree": 1, "disagree": 0}, "mean_difference": -0.045, "mean_absolute_difference_as_percent_of_the_mean_size": 21.4, "mean_absolute_difference_in_changes_between_members_as_percent_of_their_mean_size": 7.9}, "rev-vdW-DF2 against r²SCAN+rVV10": {"on_each_member's_sign": {"agree": 1, "disagree": 0, "too_close_to_tell": 1}, "on_each_pair's_order": {"agree": 1, "disagree": 0}, "mean_difference": -0.085, "mean_absolute_difference_as_percent_of_the_mean_size": 40.5, "mean_absolute_difference_in_changes_between_members_as_percent_of_their_mean_size": 13.2}, "ωB97M-V against r²SCAN+rVV10": {"on_each_member's_sign": {"agree": 1, "disagree": 0, "too_close_to_tell": 1}, "on_each_pair's_order": {"agree": 1, "disagree": 0}, "mean_difference": 0.02, "mean_absolute_difference_as_percent_of_the_mean_size": 9.5, "mean_absolute_difference_in_changes_between_members_as_percent_of_their_mean_size": 0.0}, "CCSD(T) on a cluster against r²SCAN+rVV10": {"on_each_member's_sign": {"agree": 1, "disagree": 0, "too_close_to_tell": 1}, "on_each_pair's_order": {"agree": 1, "disagree": 0}, "mean_difference": 0.1, "mean_absolute_difference_as_percent_of_the_mean_size": 47.6, "mean_absolute_difference_in_changes_between_members_as_percent_of_their_mean_size": 5.3}, "RPBE against r²SCAN+rVV10": {"on_each_member's_sign": {"agree": 0, "disagree": 1, "too_close_to_tell": 1}, "on_each_pair's_order": {"agree": 0, "disagree": 0, "too_close_to_tell": 1}, "mean_difference": -0.295, "mean_absolute_difference_as_percent_of_the_mean_size": 140.5, "mean_absolute_difference_in_changes_between_members_as_percent_of_their_mean_size": 97.4}}}]}